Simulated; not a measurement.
{"formula": "Sr3CrN3", "space_group": "P6_3/m", "property": "optical response and colour of a metal", "method": {"name": "r²SCAN", "program": "dft", "known_error": "In our tests on 21 metals, its reflectance near 633 nm missed the measured one by 4 percentage points in the median, but by 19 to 28 in copper, TiN and AuAl₂, and in an earlier test by 38 in VN."}, "notes": ["The spectrum is that of independent particles, without local fields or spin–orbit coupling. The free electrons' damping isn't calculated, but taken as 0.1 eV. The transitions between bands are smeared by 0.1 eV, and their lifetimes, which would smooth peaks and dips, are left out.", "A reflectance is a flat surface's at normal incidence, and the colour is that of its mirror reflection in daylight. They and ε are means over polarisations. The film is free-standing and has that mean ε, and the sunlight is AM1.5G. The sphere is far smaller than the wavelength, and a value for a range is a mean over photon energy. The dip is the lowest clear local minimum from 390 to 750 nm, and its place is only rough."], "caution": "Some of these results are doubtful; see the notes after them.", "values": {"unscreened_plasma_energy_of_free_electrons_eV": null, "polarisation_of_plasmon_and_onset": "none, as they are those of the mean ε", "lowest_plasmon_eV": null, "interband_onset_eV": 0.43, "reflectance_percent": {"450 nm": 24, "550 nm": 29, "633 nm": 24, "650 nm": 24}, "permittivity_at_633_nm": {"ε1": 7.1, "ε2": 3.5}, "dip_in_reflectance": {"wavelength_nm": 400, "reflectance_percent": 18}, "interband_ε2": {"0.5 eV": 2.6, "0.75 eV": 5.9, "1 eV": 4.2, "1.25 eV": 2.8, "1.5 eV": 2.0, "2 eV": 3.5, "3 eV": 2.8, "5 eV": 7.8}, "colour_CIELAB": {"L*": 59, "a*": -5, "b*": 5, "C*": 7}, "sunlight_absorbed_by_an_opaque_piece_percent": 76, "daylight_through_a_10_nm_film_percent": 56, "width_of_hyperbolic_range_eV": 0.23, "absorption_of_a_small_sphere_in_water_um2_per_um3": {"400 to 700 nm": 13, "700 to 1350 nm": 4.6}, "mean_interband_ε2_from_800_to_2500_nm": 3.9}, "structure": {"cell": {"a": 7.787, "c": 5.211}, "sites": [["Sr", "6h", 0.357, 0.0833, 0.25], ["Cr", "2c", "1/3", "2/3", 0.25], ["N", "6h", 0.1224, 0.6839, 0.25]], "relaxed_in": "r²SCAN", "starting_structure": "a calculated one from the Materials Project"}, "ground_state": {"method": "r²SCAN", "program": "dft", "energy_above_hull_meV_per_atom": 0, "magnetic_order": "none"}, "notes_on_the_results": {"notes": ["In this method it is a semimetal, whose few free carriers depend on how the Fermi level is smeared. Their plasma energy comes out about 1.3 eV (0.5 across c and 2.1 along c), which is too rough to count as a value, and the plasmon gets none either.", "Up to 8 eV, the mean ε₂ of the transitions between bands has local peaks of 5.9 at 0.8 eV, 6.1 at 2.4 eV, 7.7 at 5.0 eV and 4.5 at 6.7 eV. It first reaches 1 at 0.43 eV.", "At 633 nm, depending on the polarisation, it reflects 26% across c and 21% along c, a contrast of 5 points.", "Between 0.5 and 5 eV, a small sphere of it in water absorbs with its most prominent peak at 4.07 eV, where its cross-section for each volume is 26 μm² per μm³ and ε is 0.29 + 3.0i for the polarisation that absorbs most. By 5 eV that cross-section has risen further, to 36. The sphere's plasmon needs ε₁ near −3.5 and a small ε₂.", "From 0.3 eV, the lowest energy that is looked at, to 0.53 eV the crystal is hyperbolic: ε₁ is negative for one polarisation and positive for another, and in both larger in size than ε₂. The loss matters least at 0.36 eV, where ε is 11 + 0.99i across c and −22 + 8.7i along c. Its upper end is set by the negative ε₁, where ε is −4.0 + 4.4i along c.", "The remaining notes are on the crystal's structure and ground state.", "The ground state's bands, in r²SCAN, touch or overlap only slightly, and that functional can close a real gap."]}, "run_times": {"this_property": ["r²SCAN single point with independent-particle optics (14 atoms, 324 k-points, 119 empty bands): 43 min on 4 vCPUs (AMD EPYC)."]}}